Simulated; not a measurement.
{"formula": "Sc2Ag4Zn3", "space_group": "Fmmm", "property": "optical response and colour of a metal", "method": {"name": "r²SCAN", "program": "dft", "known_error": "In our tests on 21 metals, its reflectance near 633 nm missed the measured one by 4 percentage points in the median, but by 19 to 28 in copper, TiN and AuAl₂, and in an earlier test by 38 in VN."}, "notes": ["The spectrum is that of independent particles, without local fields or spin–orbit coupling. The free electrons' damping isn't calculated, but taken as 0.1 eV. The transitions between bands are smeared by 0.1 eV, and their lifetimes, which would smooth peaks and dips, are left out.", "A reflectance is a flat surface's at normal incidence, and the colour is that of its mirror reflection in daylight. They and ε are means over polarisations. The film is free-standing and has that mean ε, and the sunlight is AM1.5G. The sphere is far smaller than the wavelength, and a value for a range is a mean over photon energy.", "r²SCAN puts the filled d bands of Ag too high, so any transitions from them begin too low, in a true metal by some tenths of an eV.", "The lowest plasmon is taken as the first energy at which ε₁ rises through zero with an ε₂ under 2, or under 5 if that zero is sharp. The strongest peak of energy loss can lie far higher. Over 8 eV ε₁ often grazes zero, so the plasmon can be many eV wide, and another zero could have counted. Its energy hasn't been tested against measurement."], "structure": {"cell": {"a": 5.018, "b": 9.054, "c": 13.465}, "sites": [["Sc", "8i", 0, 0, 0.3746], ["Ag", "16m", 0, 0.1565, 0.1738], ["Zn", "4a", 0, 0, 0], ["Zn", "8e", 0.25, 0.25, 0]], "relaxed_in": "r²SCAN", "starting_structure": "a guess, made by putting other elements into another crystal's structure, and relaxing or resizing it with learned potentials"}, "values": {"unscreened_plasma_energy_of_free_electrons_eV": 4.7, "least_unscreened_plasma_energy_over_polarisations_eV": 4.45, "polarisation_of_plasmon_and_onset": "along b", "lowest_plasmon_eV": 11.01, "interband_onset_eV": null, "reflectance_percent": {"450 nm": 46, "550 nm": 57, "633 nm": 59, "650 nm": 60}, "permittivity_at_633_nm": {"ε1": -5.3, "ε2": 14}, "interband_ε2": {"0.5 eV": 71, "0.75 eV": 48, "1 eV": 33, "1.25 eV": 27, "1.5 eV": 18, "2 eV": 14, "3 eV": 9.0, "5 eV": 8.3}, "plasmonic_quality_−ε1/ε2_at_633_nm": 0.38, "colour_CIELAB": {"L*": 80, "a*": 1, "b*": 10, "C*": 10}, "sunlight_absorbed_by_an_opaque_piece_percent": 37, "daylight_through_a_10_nm_film_percent": 34, "width_of_hyperbolic_range_eV": 0.0, "absorption_of_a_small_sphere_in_water_um2_per_um3": {"400 to 700 nm": 23, "700 to 1350 nm": 5.6}, "mean_interband_ε2_from_800_to_2500_nm": 38}, "ground_state": {"method": "r²SCAN", "program": "dft", "energy_above_hull_meV_per_atom": 0, "magnetic_order": "none"}, "notes_on_the_results": {"notes": ["The free electrons' plasma energy is 4.70 eV (4.6 along a, 5.0 along b and 4.5 along c). The plasmon is given for light polarised along b, where the crystal conducts best. That polarisation's ε₁ first rises through zero at 3.83 eV, but with an ε₂ of 7.0 that is too damped to count as a plasmon. The lowest zero that is sharp, or has little loss, is the plasmon at 11.01 eV.", "Up to 8 eV, the mean ε₂ of the transitions between bands has a local peak of 13 at 4.3 eV. For light polarised along b, the ε₂ of the transitions between bands is already over 1 at 0.3 eV, the lowest energy that is looked at, so no onset is given. A clear window, in which it stays under 1 just above the plasmon, is looked for only where the plasmon lies under 5 eV.", "At 633 nm, by axis, ε is −3.1 + 15i along a, −0.46 + 18i along b and −12 + 9.6i along c. Depending on the polarisation, it reflects 53% along a, 52% along b and 73% along c, a contrast of 21 points.", "The absorption of a small sphere of it in water has no strong, clear peak between 0.5 and 5 eV, but rises to 65 μm² per μm³ by 5 eV. The sphere's plasmon needs ε₁ near −3.5 and a small ε₂.", "From 2.98 eV to 3.82 eV, ε₁ is negative for one polarisation and positive for another, and that is the widest of several such stretches. But to count as hyperbolic it has to be larger in size than ε₂ in both, and no such range is 0.05 eV wide. Within that stretch it comes nearest at 3.55 eV, where ε is 1.5 + 8.4i along a, −1.4 + 8.0i along b and 1.4 + 9.3i along c."]}, "run_times": {"this_property": ["r²SCAN single point with independent-particle optics (9 atoms, 480 k-points, 56 empty bands, k·p interpolation between the k-points): 40 min on 4 vCPUs (AMD EPYC)."]}}